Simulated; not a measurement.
{"material": "amorphous SiO₂/largely crystalline HfO₂ with an oxide layer of 75% Li and 25% Pr", "family": "dipole layers between amorphous silica and largely crystalline hafnia", "design": {"dopant": "Pr", "codopant": "Li", "share": 75}, "added_cations_1e14_per_cm2": {"Li": 5.44, "Pr": 1.81}, "method": "Learned potentials made this structure. NEP89 quenched the two films, and PET-MAD relaxed them, and then, with every mass set to 25 u, melted the middle of the stack at 5000 K, held it at 3200 K for 4.5 ps, cooled it to 1400 K in 9 ps and then to 100 K, and relaxed it. r²SCAN in our DFT code at 500 eV (PAW, Γ point, dipole correction) then relaxed it for up to 12 steps, towards 0.12 eV/Å. Atoms tagged 0 stayed where the potentials put them, and those tagged 2 moved as one body. The undoped stacks' and crystalline oxides' values were calculated beforehand in our DFT code, with the same PAW files. A threshold shift is the vacuum step of a blank, which is the same stack with a layer of HfO₂, less this stack's. The learned potential is poor for open 4f shells, so it melted La in place of Pr, and only the DFT relaxation tells the two apart. There Pr is trivalent, with its 4f electrons held in the core, so their levels are left out of the gap.", "check_against_measurements": "This method missed its check: for six elements, differences between mean shifts were 0.32 V off, where 0.25 was allowed and predicting no change gives 0.44. That supports a large change's direction, and not its size. The other quantities are unchecked. No measured shift was compared for Li. No measured shift was compared for Pr.", "limits": "There is no silicon channel, gate metal or fixed charge, and the layer was put at the interface by hand. The potentials have no explicit long-range electrostatics. PET-MAD's energies favour large dipoles more than r²SCAN's do, so it probably exaggerates differences between layers. The slab's free faces can set its gap. The melt's height is fixed by an assumed volume for each oxide, which the added thickness mostly repeats.", "note": "This is one small glass. Its step scatters from glass to glass by 0.6 to 1.2 V, depending on the layer, so only the mean of many is a prediction. A state's shares are as our DFT code divides it among the atoms, and another division would give other shares.", "caution": "Some of these results are doubtful; see the notes after them.", "zero_of_the_shifts": "The blank only adds HfO₂ to HfO₂, which should shift nothing, yet its vacuum step lies 0.26 ± 0.05 V from that of the stack with no layer, for an unknown cause. So the zero of these shifts is unsure by about that much, and those from the blank were mostly more negative than the measured ones.", "threshold_shift_of_all_cells_V": {"mean": -0.906, "standard_error": 0.068, "cells": 128, "mean_from_the_stack_with_no_layer": -0.641}, "r2SCAN": {"vacuum_step_hafnia_less_silica_eV": -0.866, "slab_gap_eV": 4.329, "highest_filled_state_shares": {"O": 0.94, "Si": 0.0, "Hf": 0.03, "Li": 0.0, "Pr": 0.02}, "lowest_empty_state_shares": {"O": 0.45, "Si": 0.0, "Hf": 0.44, "Li": 0.0, "Pr": 0.11}, "threshold_shift_V": -0.723, "largest_force_left_eV_per_angstrom": 0.117, "dopants": {"Li": {"effective_coordination_number": 3.3, "oxygen_bond_angstrom": 1.97, "share_of_its_oxygens_on_Si": 0.26, "share_of_its_oxygens_on_Hf": 0.79}, "Pr": {"effective_coordination_number": 4.97, "oxygen_bond_angstrom": 2.396, "share_of_its_oxygens_on_Si": 0.5, "share_of_its_oxygens_on_Hf": 0.58}}, "Si_O_Si_bridges": 43, "oxygens_on_one_Si": 10, "O_O_bonds": 0}, "structure_from_the_learned_potentials": {"cell_angstrom": [10.5, 10.5, 28.0], "elements": "O Si O O Si O O O O O O O Si Si O O Si Si O O Si O O O O O O Si Si O Si Si O Si Si Si O Si O O O Si Si O O O O O Si Si O O Si Si O O O O O O Si O O O O Si O O O O Si O O O O Hf O O Hf O O O O O O O Hf O O O O O O Hf O O O O Hf O O O Hf Hf O O Hf Hf O O O O O O O O Hf O Hf O Hf Hf O Hf O Hf O Hf O Hf Hf O Hf O O Hf O Hf Hf O O Hf O Hf Li Li Li Pr O O O O Li O Pr Li O Li", "tags": "11101010001001110000010010011111101100010101111100010010000101001011001012222211221111222121212211221211112221111112122212222121211121212221121111111111111111", "positions_angstrom": [[1.181, 4.134, 15.58], [1.889, 8.085, 11.894], [9.417, 2.535, 11.648], [10.174, 3.996, 5.324], [5.681, 1.67, 11.842], [6.128, 1.006, 5.802], [5.601, 1.556, 10.229], [4.032, 7.667, 8.425], [0.287, 7.834, 7.64], [8.171, 8.088, 7.989], [5.336, 8.654, 13.227], [9.475, 1.37, 5.715], [5.433, 10.312, 6.696], [3.694, 4.018, 9.674], [9.74, 8.536, 9.983], [9.469, 10.487, 11.716], [9.619, 8.668, 8.389], [2.504, 10.096, 6.957], [2.319, 4.42, 5.702], [2.261, 8.677, 6.155], [0.765, 8.012, 6.095], [6.861, 6.707, 10.052], [1.303, 0.606, 6.584], [10.314, 9.224, 5.484], [8.167, 8.221, 12.182], [5.412, 8.695, 6.378], [7.575, 3.194, 5.626], [2.805, 4.395, 15.616], [4.387, 9.438, 12.175], [3.077, 4.765, 11.178], [6.341, 5.309, 10.747], [8.517, 1.238, 11.308], [10.12, 4.301, 9.994], [4.936, 7.294, 7.121], [2.564, 5.257, 12.647], [9.111, 4.112, 11.287], [6.409, 2.52, 7.928], [6.594, 1.3, 8.989], [6.242, 6.45, 7.568], [3.115, 2.574, 10.007], [8.523, 5.543, 8.548], [9.46, 8.866, 11.534], [10.264, 0.127, 6.369], [8.048, 1.134, 9.737], [7.544, 4.2, 10.808], [2.745, 9.354, 12.483], [5.203, 4.592, 9.86], [5.892, 5.856, 12.195], [9.132, 2.937, 6.032], [0.816, 5.0, 5.956], [6.099, 10.469, 8.179], [2.116, 7.959, 10.305], [6.217, 2.586, 6.303], [9.75, 4.507, 8.421], [3.394, 4.673, 14.026], [9.269, 3.171, 7.636], [0.504, 5.069, 7.554], [4.152, 6.164, 6.244], [0.719, 6.55, 5.392], [4.417, 9.102, 10.573], [3.755, 4.588, 6.475], [4.984, 2.952, 12.454], [2.544, 9.824, 8.55], [3.454, 4.271, 8.039], [0.357, 8.414, 12.31], [7.463, 6.754, 8.561], [1.172, 4.501, 12.882], [4.62, 0.523, 12.395], [3.888, 0.28, 6.555], [4.923, 3.544, 5.976], [3.303, 8.675, 9.437], [9.679, 10.195, 7.831], [1.26, 9.401, 15.186], [2.704, 2.441, 20.656], [10.478, 2.433, 20.851], [4.108, 7.682, 21.146], [2.736, 0.684, 22.607], [7.988, 0.684, 22.608], [6.956, 7.136, 13.38], [6.606, 7.777, 15.344], [10.472, 5.929, 20.855], [7.982, 4.183, 22.622], [0.978, 6.771, 14.835], [9.397, 9.4, 16.791], [3.098, 5.749, 16.51], [3.929, 0.852, 18.99], [9.355, 4.18, 21.147], [2.732, 4.181, 22.617], [0.297, 0.678, 22.666], [8.839, 6.911, 14.479], [2.695, 5.927, 20.659], [9.384, 0.432, 18.928], [7.945, 5.927, 20.661], [8.257, 0.758, 17.027], [7.954, 2.443, 20.661], [10.478, 9.427, 20.847], [3.946, 0.216, 16.275], [1.191, 7.016, 17.937], [1.446, 2.432, 22.239], [7.984, 7.68, 22.612], [1.583, 4.163, 18.469], [5.543, 7.687, 22.676], [3.904, 9.487, 18.19], [10.282, 5.343, 14.305], [3.483, 3.152, 16.41], [4.141, 4.241, 19.004], [4.108, 4.184, 21.146], [6.696, 2.435, 22.243], [5.224, 9.432, 20.855], [3.944, 7.554, 18.973], [6.681, 5.317, 14.551], [7.196, 1.278, 12.256], [6.965, 2.008, 17.776], [9.531, 2.015, 16.328], [1.391, 1.804, 17.461], [0.293, 7.681, 22.671], [10.44, 3.483, 17.27], [5.548, 0.684, 22.669], [9.36, 7.678, 21.143], [5.541, 4.183, 22.675], [5.612, 9.496, 15.657], [4.114, 0.685, 21.143], [2.732, 7.68, 22.614], [6.692, 5.932, 22.247], [5.229, 2.436, 20.854], [3.014, 2.605, 18.382], [5.221, 5.935, 20.86], [10.404, 9.288, 18.442], [2.702, 9.431, 20.658], [2.711, 5.84, 18.575], [7.645, 6.045, 16.013], [5.892, 9.269, 17.669], [1.444, 9.428, 22.239], [9.29, 7.775, 19.068], [7.954, 9.431, 20.659], [1.988, 7.776, 16.192], [0.29, 4.179, 22.673], [9.365, 0.68, 21.141], [6.694, 9.432, 22.241], [1.874, 9.526, 17.666], [7.096, 0.19, 15.49], [1.44, 5.927, 22.243], [3.913, 8.224, 16.364], [2.044, 0.619, 15.916], [7.387, 8.674, 18.978], [5.26, 7.129, 17.432], [5.431, 4.429, 13.5], [2.625, 2.351, 12.216], [9.331, 4.16, 18.842], [9.213, 5.08, 12.553], [6.617, 5.84, 17.65], [1.881, 1.282, 14.088], [10.022, 6.058, 18.845], [9.31, 4.846, 16.101], [6.824, 3.845, 18.84], [9.791, 8.503, 15.12], [2.55, 6.855, 12.666], [1.187, 10.107, 13.49]]}, "structure_after_r2SCAN": {"cell_angstrom": [10.5, 10.5, 28.0], "elements": "O Si O O Si O O O O O O O Si Si O O Si Si O O Si O O O O O O Si Si O Si Si O Si Si Si O Si O O O Si Si O O O O O Si Si O O Si Si O O O O O O Si O O O O Si O O O O Si O O O O Hf O O Hf O O O O O O O Hf O O O O O O Hf O O O O Hf O O O Hf Hf O O Hf Hf O O O O O O O O Hf O Hf O Hf Hf O Hf O Hf O Hf O Hf Hf O Hf O O Hf O Hf Hf O O Hf O Hf Li Li Li Pr O O O O Li O Pr Li O Li", "tags": "11101010001001110000010010011111101100010101111100010010000101001011001012222211221111222121212211221211112221111112122212222121211121212221121111111111111111", "positions_angstrom": [[1.002, 4.062, 15.337], [1.844, 8.095, 11.85], [9.338, 2.554, 11.672], [10.174, 3.996, 5.324], [5.68, 1.654, 11.827], [6.128, 1.006, 5.802], [5.594, 1.55, 10.218], [4.032, 7.667, 8.425], [0.287, 7.834, 7.64], [8.171, 8.088, 7.989], [5.237, 8.676, 13.159], [9.475, 1.37, 5.715], [5.433, 10.312, 6.696], [3.659, 4.005, 9.653], [9.731, 8.532, 9.97], [9.493, 10.49, 11.711], [9.619, 8.668, 8.389], [2.504, 10.096, 6.957], [2.319, 4.42, 5.702], [2.261, 8.677, 6.155], [0.765, 8.012, 6.095], [6.85, 6.682, 10.044], [1.303, 0.606, 6.584], [10.314, 9.224, 5.484], [8.089, 8.28, 12.116], [5.412, 8.695, 6.378], [7.575, 3.194, 5.626], [2.615, 4.334, 15.402], [4.3, 9.477, 12.116], [3.018, 4.823, 11.042], [6.302, 5.271, 10.702], [8.502, 1.225, 11.311], [10.105, 4.274, 9.983], [4.936, 7.294, 7.121], [2.445, 5.291, 12.488], [9.039, 4.102, 11.225], [6.409, 2.52, 7.928], [6.594, 1.3, 8.989], [6.242, 6.45, 7.568], [3.092, 2.559, 10.003], [8.523, 5.543, 8.548], [9.419, 8.866, 11.503], [10.264, 0.127, 6.369], [8.049, 1.121, 9.734], [7.486, 4.139, 10.711], [2.669, 9.392, 12.414], [5.174, 4.56, 9.816], [5.826, 5.824, 12.136], [9.132, 2.937, 6.032], [0.816, 5.0, 5.956], [6.099, 10.469, 8.179], [2.078, 7.956, 10.262], [6.217, 2.586, 6.303], [9.75, 4.507, 8.421], [3.243, 4.578, 13.825], [9.269, 3.171, 7.636], [0.504, 5.069, 7.554], [4.152, 6.164, 6.244], [0.719, 6.55, 5.392], [4.391, 9.126, 10.534], [3.755, 4.588, 6.475], [5.034, 2.961, 12.437], [2.544, 9.824, 8.55], [3.454, 4.271, 8.039], [0.302, 8.368, 12.256], [7.463, 6.754, 8.561], [1.034, 4.565, 12.654], [4.553, 0.557, 12.368], [3.888, 0.28, 6.555], [4.923, 3.544, 5.976], [3.279, 8.665, 9.42], [9.679, 10.195, 7.831], [1.029, 9.362, 14.891], [2.416, 2.393, 20.356], [10.191, 2.384, 20.551], [3.821, 7.634, 20.846], [2.449, 0.636, 22.307], [7.7, 0.636, 22.308], [6.915, 7.11, 13.295], [6.479, 7.754, 15.219], [10.184, 5.881, 20.556], [7.694, 4.135, 22.322], [0.918, 6.695, 14.545], [9.191, 9.39, 16.508], [2.928, 5.695, 16.267], [3.67, 0.798, 18.704], [9.068, 4.131, 20.847], [2.445, 4.133, 22.317], [0.01, 0.63, 22.366], [8.757, 6.953, 14.37], [2.408, 5.879, 20.359], [9.135, 0.394, 18.634], [7.658, 5.879, 20.361], [8.015, 0.743, 16.744], [7.667, 2.395, 20.361], [10.191, 9.379, 20.548], [3.726, 0.168, 15.964], [0.956, 6.983, 17.639], [1.158, 2.384, 21.939], [7.697, 7.632, 22.312], [1.337, 4.122, 18.202], [5.256, 7.639, 22.376], [3.72, 9.442, 17.896], [10.146, 5.332, 14.144], [3.288, 3.079, 16.166], [3.894, 4.19, 18.719], [3.821, 4.135, 20.846], [6.409, 2.387, 21.944], [4.937, 9.384, 20.555], [3.687, 7.506, 18.667], [6.692, 5.304, 14.46], [7.172, 1.186, 12.24], [6.692, 1.968, 17.455], [9.286, 2.003, 16.041], [1.155, 1.748, 17.205], [0.006, 7.632, 22.371], [10.196, 3.424, 17.051], [5.26, 0.635, 22.369], [9.072, 7.63, 20.844], [5.254, 4.135, 22.375], [5.415, 9.477, 15.354], [3.826, 0.637, 20.843], [2.445, 7.632, 22.314], [6.404, 5.884, 21.947], [4.942, 2.388, 20.554], [2.758, 2.548, 18.127], [4.934, 5.887, 20.56], [10.172, 9.245, 18.155], [2.415, 9.383, 20.358], [2.456, 5.806, 18.294], [7.557, 6.1, 15.945], [5.68, 9.272, 17.396], [1.157, 9.38, 21.939], [9.029, 7.728, 18.746], [7.667, 9.382, 20.359], [1.796, 7.769, 15.916], [0.003, 4.131, 22.373], [9.078, 0.632, 20.841], [6.407, 9.384, 21.941], [1.656, 9.486, 17.367], [6.9, 0.158, 15.182], [1.153, 5.879, 21.943], [3.718, 8.18, 16.05], [1.812, 0.562, 15.661], [7.118, 8.63, 18.661], [4.974, 6.991, 17.031], [5.398, 4.435, 13.474], [2.696, 2.442, 12.247], [9.042, 4.092, 18.592], [9.052, 5.165, 12.418], [6.37, 5.784, 17.441], [1.629, 1.274, 13.862], [9.774, 6.006, 18.546], [9.221, 4.905, 15.98], [6.525, 3.785, 18.598], [9.616, 8.606, 14.846], [2.578, 6.879, 12.582], [0.883, 10.199, 13.217]]}, "notes_on_the_results": {"known_limit": "Where our DFT code holds a lanthanide's 4f shell in the core, it uses pslibrary's PAW files with an added f projector. That projector was set by agreement with VASP, so a repeat in VASP isn't wholly independent. "}, "run_times": ["melt and quench of 2 cells with the learned potential PET-MAD, 64 runs (158 atoms): 2,025 to 6,160 s each on 4 vCPUs (AMD EPYC, Intel Xeon).", "r²SCAN relaxation in our DFT code, 128 runs (158 atoms): 114 to 981 s each on 16 vCPUs (AMD EPYC, Intel Xeon).", "HSE06 single point in our DFT code, 4 runs (158 atoms): 711 to 928 s each on 16 vCPUs (Intel Xeon)."]}